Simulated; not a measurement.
{"formula": "Mn2CuGe", "space_group": "P4/mmm", "property": "magnetic ground state among collinear orders", "method": {"name": "r²SCAN", "program": "dft", "known_error": "On metals of V to Ni other than oxides and halides in our tests, it told rightly whether a magnet has a net moment or is an antiferromagnet in 82 of 96, made strong magnets' net moments 14% too large on average, and gave moments to 13 of 22 that have no magnetic order. Its competing phases and elements may have used any of our builds. Put on one zero, their energies agreed within 0.13 meV per atom in nine of ten, but about one magnetic run in fifty ended in another state."}, "notes": ["The moments are spins alone, and a site's is that within a sphere whose radius is about 0.4 of its atom's shortest bond.", "Plain r²SCAN's moments in the antiferromagnetic metals that we tested were about right where the measured ones are large, but 1 to 2 μB too high where those are about 2 μB or less. Plain r²SCAN also gives moments, small or large, to many metals that have no magnetic order.", "r²SCAN's large moments on Mn made several metals' volumes over 5% too large in our tests."], "caution": "Some of these results are doubtful; see the notes after them.", "values": {"magnetic_order": "antiferromagnetic", "kind_of_order_is_decided_in_this_method": true, "net_moment_μB_per_formula_unit": 0.0, "site_moments_μB": {"Mn": [3.66, -3.66]}, "list_of_orders": [{"order": "the ground state's order (spins opposed in half of the Mn–Mn pairs at 2.66 Å, all at 3.69 Å and half at 3.76 Å)", "energy_meV_per_magnetic_atom": -116}, {"order": "spins opposed in half of the Mn–Mn pairs at 2.66 Å, none at 3.69 Å and half at 3.76 Å", "energy_meV_per_magnetic_atom": -74}, {"order": "spins opposed in all of the Mn–Mn pairs at 2.66 Å, none at 3.69 Å and none at 3.76 Å", "energy_meV_per_magnetic_atom": -17.2}, {"order": "parallel spins", "energy_meV_per_magnetic_atom": 0}]}, "structure": {"cell": {"a": 3.875, "c": 3.649}, "sites": [["Mn", "2e", 0, 0.5, 0.5], ["Cu", "1a", 0, 0, 0], ["Ge", "1c", 0.5, 0.5, 0]], "relaxed_in": "r²SCAN", "starting_structure": "a calculated one from the Alexandria database"}, "ground_state": {"method": "r²SCAN", "program": "dft", "energy_above_hull_meV_per_atom": 12}, "notes_on_the_results": {"notes": ["By their coarse meshes of k-points, the list's energies can be several meV off.", "Spins are opposed in half of the Mn–Mn pairs at 2.74 Å and in all at 3.65 Å.", "This is the lowest state found from nine collinear starts. The list's distances and energies, per Mn, are from rougher runs with fewer k-points, on the structure to which parallel spins first relaxed. With the two compared states relaxed and with the full k-points, this state lies 139 meV per Mn below parallel spins. The list leaves out further states, from +26 up.", "Parallel spins gain 9.0 meV per Mn in another structure, to which an opposed order led, and the comparison allows for that.", "In its magnetic order, a distortion shifts atoms by up to 0.02 Å, which is averaged out in the structure that is given."]}}